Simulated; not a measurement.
{"formula": "ZrSnS3", "space_group": "Pnma", "property": "point defect", "of": {"defect": "interstitial H"}, "method": {"name": "DD-RSH-CAM supercell at one k-point, with the atoms held where r²SCAN+rVV10 left them after a search in PBEsol, and corrected for its size", "program": "VASP 6.6.1, with our DFT code for the band gap and the permittivities, and pydefect 0.10.1 for the correction", "known_error": "Hydrogen's levels were 0.13 eV from measured ones on average in eight semiconductors."}, "notes": ["Charges from +1 to −1 were calculated, in a supercell of 60 atoms whose images lie 10.0 Å apart. There, at one mean-value k-point, away from Γ, VASP relaxed twelve defect structures with PBEsol, and then, with r²SCAN+rVV10, the best at each charge that the defect held. A relaxation stops, often at its first step in the second functional, once it is predicted to gain under 4 meV more in the first or 8 meV in the second, and that gain is counted. One that runs out of steps may have up to 50 meV left. The size correction (after Kumagai and Oba) uses a static permittivity of 16 to 31 by axis.", "VASP then ran DD-RSH-CAM on three of the defect's structures and on the perfect cell, with the atoms held. Those are the states that were stable in r²SCAN or might become so, and the hybrid hasn't tested any other charge. The valence-band top is the perfect cell's highest level, moved by r²SCAN's step from its k-point to the true top, and the gap of 1.6 eV is DD-RSH-CAM's by our DFT code. These values leave out spin–orbit coupling, which hardly changes the ground state's gap. DD-RSH-CAM's share of exact exchange falls from 100% at short range to 12% at long range, which is the inverse of the crystal's electronic permittivity, and is half way between at 0.4 Å. Where a band edge is made of d levels whose shell isn't full, DD-RSH-CAM's gap can be far too wide: by 1 to 3 eV in the monoxides from MnO to NiO (Liu et al., 2020, J. Phys.: Condens. Matter 32, 015502). In our tests it is 0.7 eV too wide in TiO₂, whose shell is empty, and in LiCoO₂, whose cobalt has no moment, it is 6.5 eV where HSE06 gives 4.2.", "Only its likeliest places were calculated, so a lower one may have been missed. Only the nearest neighbours are listed, so longer bonds may be left out.", "The remaining notes are on the crystal's structure and ground state.", "The gap in r²SCAN+rVV10 is typically 20 to 30% too narrow, by our tests."], "values": {"host_band_gap_eV": 1.64, "stable_charges": [1, -1], "transition_levels": [{"charges": "+1/-1", "above_valence_band_eV": 1.39, "below_conduction_band_eV": 0.25}]}, "structure": {"cell": {"a": 9.303, "b": 3.728, "c": 13.83}, "sites": [["Zr", "4c", 0.1622, 0.25, 0.0484], ["Sn", "4c", 0.0445, 0.25, 0.6715], ["S", "4c", 0.0113, 0.25, 0.8921], ["S", "4c", 0.1702, 0.25, 0.4928], ["S", "4c", 0.2719, 0.25, 0.2167]], "relaxed_in": "r²SCAN+rVV10", "starting_structure": "a measured one from the Crystallography Open Database"}, "ground_state": {"method": "r²SCAN+rVV10", "program": "our DFT code", "energy_above_hull_meV_per_atom": 0, "magnetic_order": "none"}, "notes_on_the_results": {"notes": ["As the Fermi level rises through the gap, the defect's charge goes from +1 to −1. (+1/−1) lies 1.39 eV above the valence-band top and 0.25 eV below the conduction-band bottom. It takes more than one electron at once (negative U), and there the charge 0 lies 0.22 eV higher.", "Counting from the valence-band top, the study from r²SCAN+rVV10's energies, in HSE06's gap of 1.5 eV, has (+1/−1) at 1.23 eV. That puts (+1/−1) 0.30 eV below HSE06's conduction-band bottom.", "At a charge of +1, it has 1 S at 1.35 Å. At a charge of −1, it has 3 Zr at 2.06 Å and 4 S at 2.35 to 2.49 Å."]}, "run_times": {"this_property": ["Our DFT code, r²SCAN DFPT permittivity and Born charges with their ground state (20 atoms, 60 k-points, further k-points of its own for the field's response): 95 s on 16 vCPUs (AMD EPYC).", "Our DFT code, RPA@r²SCAN dielectric matrix at one q-point with its ground state (20 atoms, 3 k-points, 2,001 empty bands, 150 eV screening cutoff): 86 s on 16 vCPUs (AMD EPYC).", "Our DFT code, DD-RSH-CAM single point (20 atoms, 32 k-points): 1.9 min on 32 vCPUs (AMD EPYC).", "Our DFT code, DD-RSH-CAM's screened stand-in single point with band energies (20 atoms, 32 k-points, bands at 3 k-points): 2.8 min on 32 vCPUs (AMD EPYC).", "Our DFT code, r²SCAN single point, 2 runs (20 atoms): 8 s (20 k-points) and 48 s (84 k-points) on 4 vCPUs.", "Our DFT code, r²SCAN single point with band energies (20 atoms, 20 k-points, bands at 93 k-points): 15 s on 16 vCPUs (AMD EPYC).", "Our DFT code, r²SCAN single point with band energies (20 atoms, 20 k-points, bands at 14 k-points): 28 s on 4 vCPUs (Intel Xeon).", "Our DFT code, HSE06 single point with band energies (20 atoms, 32 k-points, bands at 3 k-points): 2.9 min on 32 vCPUs (AMD EPYC).", "Our DFT code, r²SCAN single point with band energies (20 atoms, 48 k-points, bands at 4 k-points): 16 s on 4 vCPUs (AMD EPYC).", "Our DFT code, r²SCAN DFPT Γ-point phonons, permittivity and Born charges with their ground state (20 atoms, 60 k-points, further k-points of its own for the field's response): 2.4 min on 16 vCPUs (AMD EPYC).", "pydefect, finite-size charge corrections, 17 runs: 2 to 3 s each on 4 vCPUs (AMD EPYC), summing to 40 s.", "Its runs, timed or not, include those on the perfect crystal, and the semilocal search for the defect's structures."]}}